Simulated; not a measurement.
{"formula": "KEuSiS4", "space_group": "P2_1", "property": "relaxed structure and ground state", "method": {"name": "BEEF-vdW", "program": "VASP 6.6.1", "in_general": "The crystal is relaxed with density functional theory in VASP, a plane-wave PAW code, using BEEF-vdW, a nonlocal van der Waals functional that was trained on molecules, solids and surfaces, with spin. DFT starts from a learned potential's guess (PET-MAD or PET-OMat) where that lies near the starting structure, and from the starting structure too where the guess goes far. A few collinear magnetic orders are tried wherever a moment survives, and the relaxation keeps the starting symmetry unless such an order lowers it. All this is at 0 K, for perfectly ordered crystals, without zero-point energy, spin–orbit coupling or a Hubbard U. VASP gives the energies, forces and stresses, and our own optimiser moves the atoms and the cell, with the stress corrected for the finite cutoff.", "caveats": ["The ground state's runs didn't search the filling of the open d or f shell, so a state of lower energy, perhaps with a gap, may have been missed."]}, "notes": ["Eu's 4f electrons are in the valence. Functionals often place such levels poorly, and we haven't tested BEEF-vdW on them."], "caution": "Some of these results are doubtful; see the notes after them.", "values": {"volume_Å3_per_atom": 26.92, "density_g_per_cm3": 3.06, "formation_energy_eV_per_atom": -1.316, "band_gap_eV": 0.0, "magnetic_order": "ferromagnetic", "net_spin_moment_μB_per_formula_unit": 6.0, "largest_atomic_spin_moment_μB": 6.48}, "structure": {"cell": {"a": 6.689, "b": 6.757, "c": 8.74, "beta": 107.39}, "sites": [["K", "2a", 0.226, 0, 0.4334], ["Eu", "2a", 0.2675, 0.0288, 0.9458], ["Si", "2a", 0.282, 0.483, 0.1824], ["S", "2a", 0.0906, 0.4368, 0.9415], ["S", "2a", 0.0908, 0.481, 0.336], ["S", "2a", 0.4863, 0.7551, 0.7696], ["S", "2a", 0.4667, 0.7457, 0.2105]], "relaxed_in": "BEEF-vdW", "starting_structure": "a measured one from the Crystallography Open Database", "before_relaxation": {"space_group": "P2_1", "cell": {"a": 6.426, "b": 6.582, "c": 8.566, "beta": 107.83}, "sites": [["K", "2a", 0.2251, 0, 0.434], ["Eu", "2a", 0.2701, 0.02, 0.9493], ["Si", "2a", 0.2835, 0.4871, 0.18], ["S", "2a", 0.0858, 0.441, 0.9343], ["S", "2a", 0.0884, 0.4863, 0.3355], ["S", "2a", 0.4795, 0.751, 0.7733], ["S", "2a", 0.4811, 0.7504, 0.2095]]}}, "measured": ["Measured at 170 K: a = 6.426 Å, b = 6.582 Å, c = 8.566 Å and β = 107.83° (Evenson and Dorhout, Inorganic Chemistry, 2001; COD 4319634). The relaxed volume is 9.3% larger. In the measured cell, the relaxed fractional coordinates put every atom within 0.10 Å of its measured place."], "notes_on_the_results": {"notes": ["Relaxed KEuSiS₄: space group P2_1, 14 atoms in the primitive cell, 26.92 Å³ per atom, 3.06 g/cm³", "Neighbours: K has 8 S at 3.34 to 3.66 Å. Eu has 7 S at 2.90 to 3.05 Å. Si has 4 S (1 at 2.11, 1 at 2.13 and 2 at 2.14 Å) [SiS₄ tetrahedron, angles 102 to 114°]. S1 has 1 Si at 2.14 Å, 2 Eu at 2.92 and 3.00 Å and 1 K at 3.35 Å. S2 has 1 Si at 2.11 Å, 1 Eu at 2.90 Å and 3 K (1 at 3.34, 1 at 3.41 and 1 at 3.66 Å). S3 and S4 have 1 Si at 2.13 to 2.14 Å, 2 Eu at 2.94 to 3.05 Å and 2 K at 3.35 to 3.58 Å. The shortest Eu–Si distance is 3.52 Å and K–Si 3.94 Å.", "Formation energy: −1.316 eV per atom, from bcc K (space group Im-3m), distorted bcc Eu (space group Cmme, antiferromagnetic in BEEF-vdW), Si (space group Fd-3m) and orthorhombic S₈ (space group Fddd).", "Magnetism: undecided, since the lowest states are too close to rank with confidence. One has opposed spins and no net moment, and the results here are for another, which is ferromagnetic, with a net moment of 6.00 μB per formula unit (μ₀M = 0.371 T). The moments within atomic spheres, whose radii are about 0.4 of each atom's shortest bond and so grow with it, are Eu 6.48, S1 −0.09, S2 −0.07, S3 −0.08, S4 −0.09 μB.", "This is the lowest state found from 11 collinear starts. On the structure relaxed from parallel spins, rougher runs with fewer k-points give the states these energies in meV per Eu, by the share of Eu–Eu pairs that are opposed: parallel, 0; none at 4.50 Å, none at 5.21 Å and all at 8.26 Å, +1.8; 1/4 at 4.50 Å, 1/4 at 5.21 Å and 1/4 at 8.26 Å, +15.4; half at 4.50 Å, half at 5.21 Å and half at 8.26 Å, +18.3; all at 4.50 Å, none at 5.21 Å and all at 8.26 Å, +23. With the full k-points, and relaxed only where that promised a gain, the best other state lies 1.8 meV per Eu higher. The list leaves out further states, from +19.1 up.", "Band gap (BEEF-vdW): none, so it is a metal. The density of states at the Fermi level, averaged over about 0.1 eV, is 0.66 per eV per atom. Its spin polarisation is 100%, in favour of the majority spin. It is a half-metal: the minority spin has a gap of 3.79 eV, with the Fermi level 0.19 eV above the gap's lower edge."]}, "run_times": {"this_calculation": ["VASP, BEEF-vdW single point, 10 runs (14 atoms, spin-polarised): from 2.4 min (18 k-points, light settings) to 9.3 min (120 k-points) on 16 vCPUs, summing to 47 min.", "VASP, BEEF-vdW single point, 10 runs (spin-polarised): from 5.0 min (28 atoms, 36 k-points, light settings) to 48 min (56 atoms, 24 k-points, light settings) on 32 vCPUs, summing to 1.9 h.", "The learned potential PET-OMat, finite-difference Hessian to precondition DFT's relaxation (14 atoms): 12 s on 4 vCPUs (Intel Xeon).", "VASP, BEEF-vdW relaxation (14 atoms, 60 k-points, spin-polarised, 5 steps): 35 min on 16 vCPUs (AMD EPYC).", "VASP, BEEF-vdW single point with band energies (14 atoms, 120 k-points, bands at 165 k-points, spin-polarised): 27 min on 16 vCPUs (AMD EPYC).", "Together these used 91 vCPU-hours."]}}